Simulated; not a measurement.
{"formula": "BeO", "crystal": "BeO", "space_group": "P6_3mc", "property": "how much a point defect lowers the lattice thermal conductivity", "of": {"defect": "Sb on Be's site", "site": "2b (0.3333, 0.6667, 0.0001)", "charge": 3, "unpaired_electrons": 0, "guest's_distance_from_that_site_in_r²SCAN_Å": 0.21, "masses_amu": {"Sb": 121.8, "Be": 9.0}, "1e20_per_cm3_as_percent_of_the_atoms": 0.069}, "series": ["Defects on Be's site in BeO, at a charge of +3, as scatterers of heat", "Sb on Be's site in BeO, at each charge, as a scatterer of heat", "Sb on Be's site in different crystals, at a charge of +3, as a scatterer of heat"], "method": {"programs": "VASP 6.6.1 for the forces, phono3py 4.13 for three-phonon scattering and the Boltzmann equation, FourPhonon 1.3 for four-phonon scattering, and our own scripts for the sum over the three lowest branches, isotope scattering (by Tamura's formula), relaxations, force constants and T-matrix", "steps": ["The defect's spin and starting structure were taken from a separate search of ours in VASP, among several structures. By that search's energies in r²SCAN, set against HSE06's band edges, this is its stable charge for Fermi levels from 0 to 2.83 eV above the valence-band top, in a gap of 9.56 eV.", "It was relaxed in r²SCAN in supercells of 72 and 192 sites, and from r²SCAN's structure in HSE06 and in PBEsol in 72, each at that method's own lattice constants, in a uniform background charge. Since one k-point can distort a defect in the small supercell, r²SCAN relaxed it there with 3 symmetric ones, and the force that one alone then leaves was taken out of the other two methods' relaxations. Its distances and stretching constants are given for the large supercell in r²SCAN, and for the small one in the other two.", "In each of those, force constants were calculated for the guest and its first neighbours, and for any far-moved or spin-bearing atoms and their neighbours, by moves of ±0.02 Å, with symmetry used for equivalent atoms. HSE06 and PBEsol take the change from the small supercell to the large one from r²SCAN. Further out, to about 7 Å, the change in the force constants comes from the defect's strain and the pure crystal's third-order constants.", "Each phonon's rate of scattering is the T-matrix's, which holds to all orders for one defect in an endless crystal (after Mingo and others, 2010). It's averaged over the defect's orientations, multiplied by the concentration, and added to the phonon's other rates. A rate that is given for a frequency is a weighted mean over the phonons within about 12% of it, each scaled to it as the fourth power (or within about 20% and as the square, for the pure crystal's). So near a sharp resonance it can be far from the rate at that very frequency. Mass and bonds interfere, so their separate parts don't add up to the whole. A resonance here is a frequency at which one scattering channel's phase shift rises through an odd multiple of π/2, where that channel scatters as strongly as it can. It may be sharp or very broad, and is counted only if the shift goes on by at least 0.1π before it falls back. The shifts are found with the crystal's spectrum smoothed over about 0.2% of its highest frequency, so a resonance that needs a sharper feature of that spectrum, such as a flat band's edge, isn't counted. In 200 tests on coarser grids of frequencies and wavevectors, 96% gave the same result within 3%. In the others the lowest resonance moved by up to 60%, or was found on only one grid.", "The pure crystal was relaxed in each method, at 0 K and with no thermal expansion. HSE06's was relaxed in r²SCAN with the hybrid's change in the forces and stress added, as found in a supercell of 72 atoms.", "Its harmonic force constants come from moving each atom by ±0.02 Å, in r²SCAN in a supercell of 192 atoms. HSE06's and PBEsol's are those, plus the method's own difference from r²SCAN in 72 atoms. Each supercell has one k-point, away from Γ, and a cutoff of 420 eV. The dipoles' long-range part has VASP's Born charges in PBEsol, and the electronic permittivity in r²SCAN from our DFT code. It's multiplied by 0.97 in HSE06 and 0.87 in PBEsol, as fitted to their distant force constants.", "Its third- and fourth-order constants were fitted to the forces in small, randomly shaken supercells, in r²SCAN and in PBEsol. HSE06 has no fit of its own. It takes r²SCAN's, with the third order multiplied by 1.06, the ratio of the two methods' cubic forces in one shaken supercell.", "The conductivity is the lattice's alone, with three-phonon, four-phonon and natural isotope scattering, and is a mean over directions unless one is named. Relaxation times were summed over a mesh of 10,625 wavevectors, except in the three lowest branches, which our own script summed over 6,000 distinct ones that crowd towards Γ. There the three- and four-phonon rates are interpolated, with the three-phonon ones near Γ calculated on meshes two and four times as fine. For longer waves than were calculated, both are taken to fall as the square of the frequency. What the full solution of the Boltzmann equation adds to the relaxation times' result was taken from a mesh of 2,025 wavevectors, and the tunnelling between branches was added."], "known_error": "This method missed our pass mark against measurements at 300 K. For 11 impurities that give few free carriers, r²SCAN's added thermal resistivity is typically off by a factor of 1.6, either way, where the mark was 1.5. The worst three are off by 2.5 to 3, and the conductivity itself typically by 22%. Of 21 pairs of their samples that differ clearly, 15 are in the right order. A twelfth impurity gave no result. No oxide is in that check. It's much worse for dopants that give free carriers. For five in Si, 3C-SiC and GaN, the measured added resistivity is typically four times r²SCAN's, and can be far more, probably because the carriers' own scattering is left out. So these values aren't those of a crystal with that many free carriers. The change in the force constants is cut off beyond the nearest atoms, in every method alike. Against r²SCAN's own forces for a frozen sound wave, on ten dopants, that put the bonds' part of the scattering off by about 10% in the middle of the acoustic band, and by a typical factor of 1.5 (2.7 at worst) at the lowest frequencies tested, either way. Against published calculations of 12 defects, r²SCAN's added resistivity is within 40% for nine. For three shallow dopants it's about two to four times smaller than theirs, which we haven't explained."}, "results": {"r²SCAN": {"mean_conductivity_at_300_K_without_free_carriers_W_per_m_K": {"pure": 348, "1e17 per cm³": 346, "1e18 per cm³": 334, "1e19 per cm³": 261, "1e20 per cm³": 100, "1e21 per cm³": 21.5}, "defects_per_cm3_that_lower_it_by": {"a tenth": 2.9e+18, "half": 3.5e+19}, "with_1e20_defects_per_cm3": {"fall_at_300_K_percent": 71, "added_thermal_resistivity_at_300_K_m_K_per_kW": 7.1, "conductivity_at_300_K_with_part_of_the_scattering_W_per_m_K": {"the change of mass alone": 180, "the change of the bonds alone": 140}, "other_conductivities_W_per_m_K": {"across c, at 300 K": {"pure": 346, "with_defects": 99.4}, "along c, at 300 K": {"pure": 353, "with_defects": 102}, "at 200 K": {"pure": 692, "with_defects": 113}, "at 400 K": {"pure": 228, "with_defects": 89.6}, "at 600 K": {"pure": 131, "with_defects": 70.8}, "with boundaries that limit free paths to 20 nm, at 300 K": {"pure": 55.0, "with_defects": 36.1}, "with boundaries that limit free paths to 100 nm, at 300 K": {"pure": 155, "with_defects": 64.5}, "with boundaries that limit free paths to 1000 nm, at 300 K": {"pure": 291, "with_defects": 85.7}}, "below_which_half_of_the_heat_is_carried_by_relaxation_times_at_300_K": {"frequency_THz": {"pure": 11}, "free_path_nm": {"pure": 87}}, "mean_scattering_rates_of_phonons_at_300_K_per_ns": {"3 THz": {"by_the_defects": 43, "by_their_mass_alone": 26, "by_their_bonds_alone": 1.7, "in_the_pure_crystal": 11}, "4 THz": {"by_the_defects": 690, "by_their_mass_alone": 430, "by_their_bonds_alone": 6.8, "in_the_pure_crystal": 22}, "6 THz": {"by_the_defects": 150, "by_their_mass_alone": 130, "by_their_bonds_alone": 110, "in_the_pure_crystal": 56}, "8 THz": {"by_the_defects": 140, "by_their_mass_alone": 56, "by_their_bonds_alone": 170, "in_the_pure_crystal": 85}, "12 THz": {"by_the_defects": 190, "by_their_mass_alone": 48, "by_their_bonds_alone": 180, "in_the_pure_crystal": 73}, "16 THz": {"by_the_defects": 210, "by_their_mass_alone": 58, "by_their_bonds_alone": 200, "in_the_pure_crystal": 89}}}, "lowest_resonance": {"frequency_THz": 4.1}, "the_guest's_neighbours": [{"to": "3 O", "distance_Å": 1.87, "stretching_constant_eV_per_Å2": 27.5}, {"to": "1 O", "distance_Å": 1.93, "stretching_constant_eV_per_Å2": 19.2}, {"to": "1 O", "distance_Å": 2.09, "stretching_constant_eV_per_Å2": 4.9}], "Be's_neighbours_in_the_pure_crystal": [{"to": "3 O", "distance_Å": 1.64, "stretching_constant_eV_per_Å2": 5.0}, {"to": "1 O", "distance_Å": 1.65, "stretching_constant_eV_per_Å2": 4.6}], "principal_stiffnesses_against_moving_that_atom_alone_eV_per_Å2": {"Sb": [41.4, 52.9, 52.9], "Be in the pure crystal": [15.8, 16.9, 16.9]}}, "HSE06": {"no_result": "In r²SCAN the defect relaxed to different structures in the two supercells, with an atom 0.43 Å apart, so the small supercell's force constants in HSE06 can't be corrected for its size."}, "PBEsol": {"no_result": "In r²SCAN the defect relaxed to different structures in the two supercells, with an atom 0.43 Å apart, so the small supercell's force constants in PBEsol can't be corrected for its size."}}, "agreement": "Fewer than two methods gave a result, so there's nothing to compare.", "structure": {"host": {"cell_in_Å": {"r²SCAN": {"a": 2.693, "c": 4.374}, "HSE06": {"a": 2.684, "c": 4.36}, "PBEsol": {"a": 2.694, "c": 4.376}}, "sites_in_r²SCAN": [["Be", "2b", 0.3333, 0.6667, 0.0001], ["O", "2b", 0.3333, 0.6667, 0.3779]], "starting_structure": "a measured one from the Crystallography Open Database"}, "the_guest's_place_in_r²SCAN_as_fractions_of_the_cell": [0.334, 0.667, 0.952], "nearby_atoms_in_r²SCAN_in_Å_from_the_guest_with_x_along_a_and_y_in_the_plane_of_a_and_b": [["Sb", 0.0, 0.0, 0.0], ["O", 1.59, -0.92, -0.34], ["O", 0.0, 1.84, -0.34], ["O", -1.59, -0.92, -0.34], ["O", 0.0, 0.0, 1.93], ["O", 0.0, 0.0, -2.09], ["Be", 1.46, -0.85, -2.12], ["Be", 0.0, 1.69, -2.12], ["Be", -1.46, -0.85, -2.12], ["Be", -1.46, 2.47, 0.27], ["Be", 1.41, -2.5, 0.27], ["Be", 2.86, 0.02, 0.27], ["Be", 1.45, 2.47, 0.27], ["Be", -2.87, 0.02, 0.27], ["Be", -1.41, -2.5, 0.27]]}, "notes": {"on all the methods": ["These values are for this defect alone, spread at random, with no clusters or precipitates. The higher concentrations may be far more than the crystal can dissolve.", "A charged defect comes with free carriers or with other defects that balance its charge, and their own scattering is left out, as is any heat that carriers conduct. For a shallow dopant, the free carriers can scatter more than the dopant does.", "The charge's pull on the ions is included only within the supercell. In 16 tests in r²SCAN, carrying it on to 11 Å by Coulomb's law typically raised the added resistivity by about 10% (from −4 to +21%), so it's probably a little low here, unless other charges screen that pull. The rates at the lowest frequencies typically rose by half, and at most nearly threefold, while some others fell. In 56 more tests it moved the lowest resonance by over 10% in about a tenth, and at most by a factor of two.", "Spin–orbit coupling is left out.", "In r²SCAN, the added resistivity at 1e20 per cm³ changes by 1.2% without the finest mesh of wavevectors, by relaxation times.", "In the small supercell, one k-point leaves a force of up to 0.14 eV/Å in r²SCAN on the structure that was relaxed with several. So the defect feels its periodic images strongly there, and the other methods' differences from r²SCAN are less sure.", "The pure crystal's own force constants and scattering rates were calculated once beforehand, in 112 core-hours, which the runs below leave out.", "VASP prints its BRMIX warning once in a charged cell's first, rough run, since that starts from neutral atoms' density. That one is harmless."], "on r²SCAN": ["So only the large supercell's force constants are used."]}, "run_times": ["r²SCAN relaxation in VASP (72 atoms): 568 s on 32 vCPUs (AMD EPYC).", "r²SCAN relaxation in VASP, 3 runs (72 to 192 atoms): 41 to 1,506 s each on 16 vCPUs (AMD EPYC).", "r²SCAN force constants in VASP, 6 runs (72 to 192 atoms): 927 to 1,771 s each on 16 vCPUs (AMD EPYC, Intel Xeon).", "the change in the force constants, and the supercell's stability, 5 runs: 1 to 3 s each on 4 vCPUs (AMD EPYC, Intel Xeon).", "the T-matrix, and the Boltzmann equation in phono3py: 260 s on 16 vCPUs (Intel Xeon).", "the scattering's phase shifts, for any resonances: 105 s on 16 vCPUs (Intel Xeon).", "HSE06 relaxation in VASP (72 atoms): 248 s on 16 vCPUs (Intel Xeon).", "HSE06 force constants in VASP (72 atoms): 1,674 s on 16 vCPUs (AMD EPYC).", "PBEsol relaxation in VASP (72 atoms): 137 s on 16 vCPUs (AMD EPYC).", "PBEsol force constants in VASP (72 atoms): 249 s on 16 vCPUs (AMD EPYC)."]}